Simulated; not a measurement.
{"material": "Zr₂Co on Ge(001)", "family": "metallic compounds on silicon and germanium", "design": {"semiconductor": "Ge", "face": "(001)", "contact": "Zr2Co"}, "name": "Zr₂Co on Ge(001)", "semiconductor": "Ge", "semiconductor_face": "(001)", "contact": "Zr2Co", "contact_structure": "relaxed from COD 1524514", "contact_space_group": "I4/mcm", "spin": "parallel moments", "terminating_element": null, "segregated_element": null, "method": "Periodic cells of alternating semiconductor and contact, each with two interfaces and its own orientation of the contact, which takes the strain. The learned potential PET-MAD chose each cell's endings and arrangement. Our DFT code then relaxed all but the semiconductor's middle in r²SCAN (PAW, 480 eV). A barrier joins r²SCAN's Fermi level to the bulk's HSE06 band edges through the electrostatic potential in that middle, with spin–orbit coupling in the valence edge. It and the interface energy are means of the cell's two interfaces. The interface energy is against the bulk semiconductor and the strained contact, whose strain energy is the learned potential's, at the chemical potentials given, which are in the middle of any range that is left free, and against the pure element for any added atoms. That with no reservoir has each cell at the potentials that favour it least, of those that the two crystals allow. A relaxation has settled once its forces are under 0.12 eV/Å and the next step promises under 0.03 eV, or once they are under 0.35 eV/Å and two steps have gained under 0.03 eV.", "check_against_measurements": {"summary": "This method failed its comparison with measurements on such contacts. Against published barriers of 12 compound contacts on Si and Ge, half of them sputtered nitrides and most with one reading, it was 0.30 eV off (root mean square). The difference between two contacts was 0.36 eV off, which is worse than the 0.26 eV of predicting none, and had the right sign in only 7 of 18 pairs that differ by 0.2 eV or more. Three of the nitrides, including the worst miss, had an amorphous layer at the interface, which the calculation lacks, but it fails without them too. SiGe and interface energies are unchecked. So these values are this method's, and aren't known to be a real contact's.", "properties": {}}, "notes": ["every interface is clean and at 0 K; the search lets the outer 3 to 4 Å of each crystal mix, which for a reactive metal can take up most or all of the contact, as that may be only 11 Å thick", "the search is short and can miss the lowest arrangement, and the barriers have no image lowering or band bending", "the k-mesh is shifted to leave out the zone's centre, so states at a band's very edge aren't sampled; a negative barrier means that the Fermi level lies in the band, and its size is rough", "VASP supplied the band edges' small steps from the k-mesh to the true extrema, and the spin–orbit shift", "the learned potential has no spin; in r²SCAN the moments were set parallel and no other order was tried, though the real crystal may be antiferromagnetic or nonmagnetic"], "caution": "Some of these results are doubtful; see the notes after them.", "electron_barrier_eV": 0.43, "hole_barrier_eV": 0.22, "hse06_band_gap_eV": 0.65, "interface_energy_J_per_m2": -0.41, "interface_energy_with_no_reservoir_J_per_m2": -0.36, "values_are": "means over the cells", "cells_without_a_result": 2, "barrier_standard_error_eV": 0.1, "barrier_standard_error_is": "from the 0.14 eV by which such a contact's cells usually scatter", "chemical_potentials_against_the_elements_eV": {"Ge": 0.0, "Zr": -0.13, "Co": -0.27}, "cells": [{"contact_face": "(101)", "contact_strains_percent": [-4.6, -4.6], "area_angstrom2": 96.6, "formula": "Co26Ge94Zr50", "electron_barrier_eV": 0.37, "hole_barrier_eV": 0.28, "interface_energy_J_per_m2": -0.6, "depth_of_the_deepest_atom_whose_bonding_differs_from_the_bulks_angstrom": 4.2, "k_mesh": [4, 2, 1], "largest_force_eV_per_angstrom": 0.113, "relaxation_settled": false, "thickest_mixed_layer_angstrom": 4.2, "contact_atoms": 76, "contact_atoms_over_3.6_angstrom_from_the_semiconductors": 30, "structure_from_the_learned_potential": {"lattice_angstrom": [[8.027, 0.0, 0.0], [0.0, 12.04, 0.0], [1.105, 1.781, 35.402]], "species": ["Zr", "Zr", "Zr", "Zr", "Co", "Co", "Co", "Co", "Zr", "Zr", "Zr", "Zr", "Ge", "Zr", "Zr", "Co", "Co", "Co", "Zr", "Ge", "Co", "Zr", "Zr", "Zr", "Ge", "Ge", "Zr", "Ge", "Ge", "Zr", "Ge", "Co", "Zr", "Ge", "Ge", "Ge", "Ge", "Ge", "Ge", "Ge", "Ge", "Ge", "Ge", "Ge", "Ge", "Ge", "Ge", "Ge", "Ge", "Ge", "Ge", "Ge", "Ge", "Ge", "Ge", "Ge", "Ge", "Ge", "Ge", "Ge", "Ge", "Ge", "Ge", "Ge", "Ge", "Ge", "Ge", "Ge", "Ge", "Ge", "Ge", "Ge", "Ge", "Ge", "Ge", "Ge", "Ge", "Ge", "Ge", "Ge", "Ge", "Ge", "Ge", "Ge", "Ge", "Ge", "Ge", "Ge", "Ge", "Ge", "Ge", "Ge", "Ge", "Ge", "Ge", "Ge", "Ge", "Ge", "Ge", "Ge", "Ge", "Ge", "Ge", "Ge", "Ge", "Ge", "Ge", "Ge", "Zr", "Ge", "Ge", "Ge", "Ge", "Ge", "Ge", "Co", "Zr", "Ge", "Zr", "Ge", "Ge", "Ge", "Zr", "Zr", "Zr", "Zr", "Co", "Co", "Zr", "Ge", "Zr", "Co", "Co", "Ge", "Zr", "Zr", "Zr", "Co", "Zr", "Co", "Co", "Zr", "Zr", "Co", "Zr", "Zr", "Zr", "Zr", "Zr", "Zr", "Co", "Co", "Co", "Co", "Zr", "Zr", "Zr", "Zr", "Zr", "Zr", "Zr", "Zr", "Co", "Co", "Co", "Co", "Zr", "Zr", "Zr", "Zr"], "cartesian_positions_angstrom": [[7.817, 3.372, -15.173], [3.865, 6.292, -15.133], [7.851, 9.41, -15.107], [3.868, 0.297, -14.981], [1.413, 1.4, -14.901], [1.412, 7.391, -14.885], [5.439, 4.298, -14.844], [5.416, 10.394, -14.818], [7.024, 6.388, -14.616], [3.043, 9.278, -14.576], [3.084, 3.313, -14.512], [7.073, 0.372, -14.505], [1.481, 11.32, -13.51], [1.529, 5.596, -12.984], [5.598, 8.511, -12.967], [7.209, 4.409, -12.869], [7.035, 10.629, -12.706], [2.727, 1.238, -12.692], [5.605, 2.34, -12.674], [0.584, 2.392, -12.664], [3.211, 7.558, -12.657], [4.767, 5.466, -12.221], [4.029, 10.928, -12.1], [0.845, 8.916, -12.072], [7.282, 6.607, -11.747], [3.082, 3.434, -11.704], [0.179, 0.127, -11.022], [3.824, 1.159, -10.596], [6.251, 9.966, -10.447], [7.948, 4.082, -10.454], [2.142, 5.988, -10.268], [1.74, 2.121, -10.274], [3.945, 8.136, -10.25], [2.104, 10.274, -10.002], [6.11, 1.899, -9.937], [5.855, 5.994, -9.73], [2.034, 3.791, -8.664], [1.848, 8.134, -8.597], [1.961, 0.356, -8.647], [6.155, 11.86, -8.623], [6.119, 8.146, -8.527], [6.03, 3.878, -8.352], [4.019, 12.029, -7.248], [3.976, 8.078, -7.131], [0.053, 12.042, -7.096], [3.935, 3.969, -7.102], [0.094, 3.988, -7.069], [8.024, 8.06, -7.027], [4.026, 1.948, -5.703], [4.004, 6.027, -5.725], [3.995, 10.085, -5.712], [-0.004, 1.984, -5.657], [0.005, 6.002, -5.676], [0.017, 10.08, -5.649], [6.02, 10.033, -4.257], [6.02, 2.007, -4.257], [6.02, 6.02, -4.257], [2.007, 10.033, -4.257], [2.007, 2.007, -4.257], [2.007, 6.02, -4.257], [6.02, 12.04, -2.838], [6.02, 4.013, -2.838], [6.02, 8.027, -2.838], [2.007, 12.04, -2.838], [2.007, 4.013, -2.838], [2.007, 8.027, -2.838], [0.0, 8.027, -1.419], [0.0, 0.0, -1.419], [0.0, 4.013, -1.419], [4.013, 8.027, -1.419], [4.013, 0.0, -1.419], [4.013, 4.013, -1.419], [0.0, 10.033, 0.0], [0.0, 2.007, 0.0], [0.0, 6.02, 0.0], [4.013, 10.033, 0.0], [4.013, 2.007, 0.0], [4.013, 6.02, 0.0], [2.007, 6.02, 1.419], [2.007, 10.033, 1.419], [2.007, 2.007, 1.419], [6.02, 6.02, 1.419], [6.02, 10.033, 1.419], [6.02, 2.007, 1.419], [2.007, 8.027, 2.838], [2.007, 12.04, 2.838], [2.007, 4.013, 2.838], [6.02, 8.027, 2.838], [6.02, 12.04, 2.838], [6.02, 4.013, 2.838], [4.013, 4.013, 4.257], [4.013, 8.027, 4.257], [4.013, 0.0, 4.257], [8.027, 4.013, 4.257], [8.027, 8.027, 4.257], [8.027, 0.0, 4.257], [3.926, 6.035, 5.712], [3.986, 10.037, 5.725], [4.007, 2.005, 5.683], [8.056, 6.0, 5.697], [8.075, 10.034, 5.625], [7.959, 2.0, 5.712], [5.991, 5.955, 7.033], [6.103, 10.013, 7.024], [1.977, 1.981, 7.101], [1.935, 10.05, 7.174], [5.961, 1.942, 7.218], [1.932, 6.067, 7.318], [3.639, 8.158, 8.499], [6.439, 7.969, 8.36], [2.172, 3.92, 8.583], [5.813, 4.057, 8.62], [1.995, 0.074, 8.687], [6.327, 11.862, 8.658], [0.711, 7.584, 9.293], [1.972, 9.733, 9.522], [4.159, 1.929, 9.597], [4.17, 10.717, 9.586], [-0.015, 1.617, 9.896], [7.919, 4.363, 10.023], [3.947, 6.88, 10.78], [0.014, 10.452, 10.767], [6.343, 8.186, 11.135], [2.336, 4.706, 11.237], [2.369, 11.757, 11.458], [5.527, 4.762, 11.448], [3.917, 9.28, 11.514], [-0.035, 6.165, 11.493], [5.615, 11.346, 11.837], [6.129, 2.078, 11.894], [1.63, 8.152, 11.821], [3.831, 2.723, 11.899], [0.001, 0.506, 12.113], [1.649, 2.175, 12.708], [-0.09, 4.213, 13.346], [4.102, 7.043, 13.48], [-0.038, 10.256, 13.605], [5.608, 9.193, 13.7], [4.033, 1.121, 13.869], [1.58, 6.168, 13.763], [5.571, 3.364, 13.915], [3.257, 10.172, 14.027], [7.237, 7.204, 13.99], [1.604, 0.127, 14.131], [3.14, 4.178, 14.213], [7.187, 1.277, 14.409], [1.663, 2.135, 15.926], [5.665, 11.101, 15.82], [1.658, 8.12, 15.694], [5.636, 5.163, 15.805], [3.233, 6.134, 16.058], [7.244, 3.207, 16.142], [3.283, 0.064, 16.21], [7.277, 9.079, 16.014], [0.804, 5.159, 16.321], [4.845, 2.131, 16.559], [0.854, 11.118, 16.453], [4.838, 8.132, 16.319], [3.24, 4.234, 18.047], [7.336, 1.178, 18.07], [3.311, 10.191, 18.022], [7.291, 7.201, 17.984], [4.881, 6.208, 18.32], [0.86, 3.227, 18.32], [4.916, 0.16, 18.397], [0.865, 9.206, 18.301], [2.486, 7.242, 18.606], [6.462, 4.174, 18.652], [2.53, 1.195, 18.726], [6.508, 10.202, 18.658]]}, "structure_relaxed_in_r2scan": {"lattice_angstrom": [[8.027, 0.0, 0.0], [0.0, 12.04, 0.0], [1.106, 1.776, 35.362]], "species": ["Zr", "Zr", "Zr", "Zr", "Co", "Co", "Co", "Co", "Zr", "Zr", "Zr", "Zr", "Ge", "Zr", "Zr", "Co", "Co", "Co", "Zr", "Ge", "Co", "Zr", "Zr", "Zr", "Ge", "Ge", "Zr", "Ge", "Ge", "Zr", "Ge", "Co", "Zr", "Ge", "Ge", "Ge", "Ge", "Ge", "Ge", "Ge", "Ge", "Ge", "Ge", "Ge", "Ge", "Ge", "Ge", "Ge", "Ge", "Ge", "Ge", "Ge", "Ge", "Ge", "Ge", "Ge", "Ge", "Ge", "Ge", "Ge", "Ge", "Ge", "Ge", "Ge", "Ge", "Ge", "Ge", "Ge", "Ge", "Ge", "Ge", "Ge", "Ge", "Ge", "Ge", "Ge", "Ge", "Ge", "Ge", "Ge", "Ge", "Ge", "Ge", "Ge", "Ge", "Ge", "Ge", "Ge", "Ge", "Ge", "Ge", "Ge", "Ge", "Ge", "Ge", "Ge", "Ge", "Ge", "Ge", "Ge", "Ge", "Ge", "Ge", "Ge", "Ge", "Ge", "Ge", "Ge", "Zr", "Ge", "Ge", "Ge", "Ge", "Ge", "Ge", "Co", "Zr", "Ge", "Zr", "Ge", "Ge", "Ge", "Zr", "Zr", "Zr", "Zr", "Co", "Co", "Zr", "Ge", "Zr", "Co", "Co", "Ge", "Zr", "Zr", "Zr", "Co", "Zr", "Co", "Co", "Zr", "Zr", "Co", "Zr", "Zr", "Zr", "Zr", "Zr", "Zr", "Co", "Co", "Co", "Co", "Zr", "Zr", "Zr", "Zr", "Zr", "Zr", "Zr", "Zr", "Co", "Co", "Co", "Co", "Zr", "Zr", "Zr", "Zr"], "cartesian_positions_angstrom": [[7.833, 3.407, -15.215], [3.89, 6.297, -15.135], [7.876, 9.41, -15.141], [3.831, 0.305, -14.992], [1.389, 1.392, -14.908], [1.42, 7.39, -14.889], [5.401, 4.268, -14.818], [5.4, 10.421, -14.812], [7.049, 6.419, -14.576], [3.045, 9.303, -14.607], [3.029, 3.337, -14.506], [7.072, 0.386, -14.479], [1.448, 11.301, -13.522], [1.536, 5.617, -12.971], [5.59, 8.532, -12.993], [7.211, 4.397, -12.871], [7.046, 10.632, -12.71], [2.678, 1.221, -12.679], [5.613, 2.382, -12.74], [0.582, 2.405, -12.691], [3.206, 7.606, -12.714], [4.772, 5.457, -12.219], [3.96, 10.928, -12.08], [0.851, 8.908, -12.065], [7.298, 6.591, -11.734], [3.051, 3.416, -11.683], [0.143, 0.153, -10.994], [3.842, 1.154, -10.613], [6.228, 9.957, -10.493], [7.972, 4.081, -10.47], [2.209, 5.854, -10.237], [1.742, 2.096, -10.254], [3.888, 8.092, -10.324], [2.092, 10.261, -9.964], [6.12, 1.943, -9.967], [5.868, 6.018, -9.742], [2.056, 3.772, -8.643], [1.868, 8.098, -8.568], [1.97, 0.341, -8.643], [6.117, 11.859, -8.64], [6.074, 8.143, -8.501], [6.031, 3.885, -8.352], [4.01, 12.029, -7.232], [3.963, 8.078, -7.116], [0.042, 12.038, -7.105], [3.944, 3.976, -7.081], [0.107, 3.989, -7.074], [8.013, 8.048, -7.035], [4.034, 1.95, -5.696], [4.002, 6.034, -5.711], [3.998, 10.079, -5.703], [-0.007, 1.983, -5.663], [0.004, 6.0, -5.674], [0.015, 10.07, -5.657], [6.02, 10.033, -4.257], [6.02, 2.007, -4.257], [6.02, 6.02, -4.257], [2.007, 10.033, -4.257], [2.007, 2.007, -4.257], [2.007, 6.02, -4.257], [6.02, 12.04, -2.838], [6.02, 4.013, -2.838], [6.02, 8.027, -2.838], [2.007, 12.04, -2.838], [2.007, 4.013, -2.838], [2.007, 8.027, -2.838], [0.0, 8.027, -1.419], [0.0, 0.0, -1.419], [0.0, 4.013, -1.419], [4.013, 8.027, -1.419], [4.013, 0.0, -1.419], [4.013, 4.013, -1.419], [0.0, 10.033, 0.0], [0.0, 2.007, 0.0], [0.0, 6.02, 0.0], [4.013, 10.033, 0.0], [4.013, 2.007, 0.0], [4.013, 6.02, 0.0], [2.007, 6.02, 1.419], [2.007, 10.033, 1.419], [2.007, 2.007, 1.419], [6.02, 6.02, 1.419], [6.02, 10.033, 1.419], [6.02, 2.007, 1.419], [2.007, 8.027, 2.838], [2.007, 12.04, 2.838], [2.007, 4.013, 2.838], [6.02, 8.027, 2.838], [6.02, 12.04, 2.838], [6.02, 4.013, 2.838], [4.013, 4.013, 4.257], [4.013, 8.027, 4.257], [4.013, 0.0, 4.257], [8.027, 4.013, 4.257], [8.027, 8.027, 4.257], [8.027, 0.0, 4.257], [3.941, 6.034, 5.716], [3.992, 10.044, 5.719], [4.02, 2.009, 5.692], [8.064, 5.999, 5.686], [8.092, 10.031, 5.624], [7.985, 2.002, 5.681], [6.018, 5.944, 7.053], [6.113, 10.015, 7.028], [1.972, 1.997, 7.103], [1.955, 10.049, 7.182], [6.019, 1.941, 7.193], [1.93, 6.079, 7.304], [3.663, 8.143, 8.562], [6.454, 7.97, 8.382], [2.183, 3.95, 8.593], [5.859, 4.041, 8.647], [1.901, 0.085, 8.686], [6.338, 11.841, 8.69], [0.695, 7.612, 9.33], [1.938, 9.725, 9.542], [4.232, 1.916, 9.608], [4.181, 10.683, 9.6], [-0.051, 1.652, 9.952], [7.976, 4.389, 10.037], [3.94, 6.856, 10.818], [0.002, 10.479, 10.805], [6.302, 8.243, 11.163], [2.392, 4.663, 11.25], [2.368, 11.792, 11.45], [5.561, 4.774, 11.446], [3.926, 9.278, 11.546], [-0.06, 6.22, 11.497], [5.616, 11.376, 11.869], [6.118, 2.081, 11.933], [1.628, 8.122, 11.861], [3.818, 2.673, 11.88], [0.011, 0.526, 12.155], [1.656, 2.175, 12.731], [-0.092, 4.18, 13.273], [4.084, 7.011, 13.507], [-0.022, 10.252, 13.619], [5.604, 9.222, 13.729], [4.036, 1.081, 13.843], [1.569, 6.176, 13.79], [5.543, 3.446, 13.911], [3.243, 10.17, 14.062], [7.204, 7.185, 14.013], [1.62, 0.144, 14.154], [3.087, 4.148, 14.27], [7.146, 1.28, 14.447], [1.62, 2.131, 15.889], [5.657, 11.104, 15.818], [1.64, 8.101, 15.674], [5.614, 5.164, 15.783], [3.206, 6.109, 16.048], [7.218, 3.183, 16.171], [3.263, 0.041, 16.197], [7.282, 9.056, 16.018], [0.766, 5.132, 16.326], [4.828, 2.138, 16.539], [0.842, 11.132, 16.47], [4.871, 8.113, 16.346], [3.217, 4.223, 17.998], [7.308, 1.172, 18.074], [3.321, 10.196, 17.942], [7.308, 7.179, 17.972], [4.863, 6.213, 18.308], [0.823, 3.263, 18.306], [4.912, 0.179, 18.37], [0.877, 9.208, 18.276], [2.51, 7.254, 18.618], [6.441, 4.172, 18.681], [2.507, 1.196, 18.686], [6.535, 10.179, 18.666]]}}, {"contact_face": "(001)", "contact_strains_percent": [0.6, 0.6], "area_angstrom2": 80.5, "formula": "Co24Ge84Zr43", "electron_barrier_eV": 0.49, "hole_barrier_eV": 0.17, "interface_energy_J_per_m2": -0.21, "rough_electron_barriers_at_the_semiconductors_upper_and_lower_faces_from_the_field_in_its_middle_eV": [0.42, 0.55], "depth_of_the_deepest_atom_whose_bonding_differs_from_the_bulks_angstrom": 4.5, "k_mesh": [4, 4, 1], "largest_force_eV_per_angstrom": 0.65, "relaxation_settled": false, "thickest_mixed_layer_angstrom": 2.1, "contact_atoms": 67, "contact_atoms_over_3.6_angstrom_from_the_semiconductors": 40, "structure_from_the_learned_potential": {"lattice_angstrom": [[4.013, 8.027, 0.0], [-8.027, 4.013, 0.0], [0.061, -4.569, 37.706]], "species": ["Co", "Co", "Co", "Co", "Zr", "Zr", "Zr", "Zr", "Zr", "Zr", "Zr", "Zr", "Co", "Co", "Co", "Co", "Ge", "Ge", "Ge", "Ge", "Ge", "Ge", "Ge", "Ge", "Ge", "Zr", "Ge", "Zr", "Ge", "Ge", "Ge", "Ge", "Ge", "Ge", "Ge", "Ge", "Ge", "Ge", "Ge", "Ge", "Ge", "Ge", "Ge", "Ge", "Ge", "Ge", "Ge", "Ge", "Ge", "Ge", "Ge", "Ge", "Ge", "Ge", "Ge", "Ge", "Ge", "Ge", "Ge", "Ge", "Ge", "Ge", "Ge", "Ge", "Ge", "Ge", "Ge", "Ge", "Ge", "Ge", "Ge", "Ge", "Ge", "Ge", "Ge", "Ge", "Ge", "Ge", "Ge", "Ge", "Ge", "Ge", "Ge", "Ge", "Ge", "Ge", "Ge", "Ge", "Ge", "Ge", "Ge", "Ge", "Ge", "Zr", "Ge", "Ge", "Ge", "Ge", "Ge", "Ge", "Ge", "Ge", "Ge", "Co", "Co", "Co", "Co", "Zr", "Zr", "Zr", "Zr", "Zr", "Zr", "Zr", "Zr", "Co", "Co", "Co", "Co", "Zr", "Zr", "Zr", "Zr", "Zr", "Zr", "Zr", "Zr", "Co", "Co", "Co", "Co", "Zr", "Zr", "Zr", "Zr", "Zr", "Zr", "Zr", "Zr", "Co", "Co", "Co", "Co", "Zr", "Zr", "Zr", "Zr", "Zr", "Zr", "Zr", "Zr"], "cartesian_positions_angstrom": [[-2.09, 3.703, -16.489], [-0.075, 7.764, -16.469], [-4.124, 9.741, -16.441], [-6.135, 5.731, -16.444], [-3.759, 5.343, -15.203], [-0.496, 5.43, -15.131], [-2.349, 8.121, -15.117], [-6.545, 3.382, -15.078], [2.229, 7.367, -15.06], [-5.754, 8.05, -15.04], [-3.676, 2.017, -15.046], [-0.384, 2.108, -15.021], [-2.1, 3.737, -13.628], [-4.123, 9.675, -13.574], [-0.106, 7.78, -13.558], [-6.091, 5.775, -13.465], [-4.646, 3.862, -13.114], [-4.048, 7.238, -13.12], [1.368, 5.958, -12.961], [-1.659, 9.55, -12.861], [0.076, 0.199, -12.814], [0.234, 3.588, -12.809], [-2.244, 1.241, -12.788], [-1.795, 6.134, -12.794], [-3.736, 10.262, -11.273], [-5.662, 8.145, -11.246], [-4.753, 5.568, -11.222], [-2.653, 3.723, -11.221], [-1.363, 10.15, -10.192], [-1.326, 6.062, -10.06], [-1.263, 1.778, -9.991], [1.199, 6.178, -9.989], [-6.774, 5.976, -9.696], [-1.925, 8.119, -8.751], [-1.926, 3.993, -8.52], [-6.031, 3.934, -8.528], [1.982, 7.998, -8.524], [1.917, 4.087, -8.46], [-3.952, 8.033, -7.228], [-0.046, 8.112, -7.131], [-3.994, 4.064, -7.135], [3.997, 7.885, -7.092], [-0.019, 4.028, -6.996], [-0.003, 10.088, -5.682], [-3.998, 6.06, -5.714], [-4.006, 9.95, -5.666], [-0.005, 1.934, -5.685], [-0.007, 6.092, -5.67], [2.007, 6.02, -4.257], [-2.007, 2.007, -4.257], [-2.007, 6.02, -4.257], [-2.007, 10.033, -4.257], [-6.02, 6.02, -4.257], [2.007, 8.027, -2.838], [-2.007, 4.013, -2.838], [-2.007, 8.027, -2.838], [-6.02, 4.013, -2.838], [-6.02, 8.027, -2.838], [-4.013, 8.027, -1.419], [0.0, 0.0, -1.419], [0.0, 4.013, -1.419], [0.0, 8.027, -1.419], [-4.013, 4.013, -1.419], [-4.013, 10.033, 0.0], [0.0, 2.007, 0.0], [0.0, 6.02, 0.0], [0.0, 10.033, 0.0], [-4.013, 6.02, 0.0], [-2.007, 6.02, 1.419], [-2.007, 10.033, 1.419], [-6.02, 6.02, 1.419], [2.007, 6.02, 1.419], [-2.007, 2.007, 1.419], [-2.007, 8.027, 2.838], [-6.02, 4.013, 2.838], [-6.02, 8.027, 2.838], [2.007, 8.027, 2.838], [-2.007, 4.013, 2.838], [0.0, 4.013, 4.257], [0.0, 8.027, 4.257], [-4.013, 4.013, 4.257], [-4.013, 8.027, 4.257], [0.0, 0.0, 4.257], [0.015, 5.972, 5.748], [-0.035, 10.052, 5.64], [-3.887, 5.952, 5.756], [-4.012, 10.032, 5.807], [0.176, 2.068, 5.612], [-1.92, 5.149, 7.071], [-2.025, 2.564, 6.931], [-5.832, 5.287, 7.088], [-1.846, 10.512, 7.308], [1.867, 6.164, 7.383], [3.686, 8.274, 7.534], [-2.186, 8.067, 7.945], [1.816, 4.672, 9.372], [-2.026, 1.697, 9.367], [-1.652, 5.078, 9.508], [-0.417, 7.351, 9.526], [-4.311, 2.84, 9.502], [-6.478, 5.406, 9.52], [-3.981, 7.592, 9.57], [-3.534, 10.992, 9.655], [1.996, 7.232, 9.649], [-2.052, 9.167, 10.287], [-0.055, 3.205, 10.2], [-4.101, 5.195, 10.241], [0.366, 5.488, 11.567], [-0.507, 0.901, 11.535], [-2.36, 3.586, 11.63], [0.256, 8.849, 11.659], [-2.426, 6.896, 11.686], [-5.786, 6.821, 11.694], [-4.399, 9.58, 11.709], [-5.698, 3.528, 11.74], [1.94, 7.214, 13.049], [-0.068, 3.182, 13.019], [-2.051, 9.21, 13.083], [-4.068, 5.204, 13.081], [-3.716, 7.514, 14.409], [-1.668, 1.499, 14.367], [-4.411, 2.867, 14.421], [1.568, 4.867, 14.369], [-6.408, 5.555, 14.413], [-0.36, 7.573, 14.395], [-1.727, 4.826, 14.386], [-3.75, 10.844, 14.418], [-0.058, 3.187, 15.762], [-2.06, 9.207, 15.781], [-4.061, 5.194, 15.791], [1.958, 7.199, 15.779], [0.342, 5.5, 17.133], [-5.684, 3.493, 17.148], [-0.445, 0.871, 17.136], [-2.446, 6.89, 17.147], [-2.36, 3.58, 17.137], [-4.367, 9.594, 17.152], [-5.766, 6.805, 17.151], [0.261, 8.824, 17.137], [-4.07, 5.191, 18.52], [1.965, 7.185, 18.504], [-0.035, 3.188, 18.502], [-2.062, 9.207, 18.514], [-3.698, 7.508, 19.897], [-1.699, 1.503, 19.86], [-4.428, 2.87, 19.898], [1.59, 4.873, 19.886], [-6.385, 5.558, 19.901], [-0.382, 7.553, 19.846], [-1.739, 4.83, 19.874], [-3.741, 10.838, 19.912]]}, "structure_relaxed_in_r2scan": {"lattice_angstrom": [[4.013, 8.027, 0.0], [-8.027, 4.013, 0.0], [0.067, -4.536, 37.806]], "species": ["Co", "Co", "Co", "Co", "Zr", "Zr", "Zr", "Zr", "Zr", "Zr", "Zr", "Zr", "Co", "Co", "Co", "Co", "Ge", "Ge", "Ge", "Ge", "Ge", "Ge", "Ge", "Ge", "Ge", "Zr", "Ge", "Zr", "Ge", "Ge", "Ge", "Ge", "Ge", "Ge", "Ge", "Ge", "Ge", "Ge", "Ge", "Ge", "Ge", "Ge", "Ge", "Ge", "Ge", "Ge", "Ge", "Ge", "Ge", "Ge", "Ge", "Ge", "Ge", "Ge", "Ge", "Ge", "Ge", "Ge", "Ge", "Ge", "Ge", "Ge", "Ge", "Ge", "Ge", "Ge", "Ge", "Ge", "Ge", "Ge", "Ge", "Ge", "Ge", "Ge", "Ge", "Ge", "Ge", "Ge", "Ge", "Ge", "Ge", "Ge", "Ge", "Ge", "Ge", "Ge", "Ge", "Ge", "Ge", "Ge", "Ge", "Ge", "Ge", "Zr", "Ge", "Ge", "Ge", "Ge", "Ge", "Ge", "Ge", "Ge", "Ge", "Co", "Co", "Co", "Co", "Zr", "Zr", "Zr", "Zr", "Zr", "Zr", "Zr", "Zr", "Co", "Co", "Co", "Co", "Zr", "Zr", "Zr", "Zr", "Zr", "Zr", "Zr", "Zr", "Co", "Co", "Co", "Co", "Zr", "Zr", "Zr", "Zr", "Zr", "Zr", "Zr", "Zr", "Co", "Co", "Co", "Co", "Zr", "Zr", "Zr", "Zr", "Zr", "Zr", "Zr", "Zr"], "cartesian_positions_angstrom": [[-2.126, 3.672, -16.532], [-0.094, 7.732, -16.515], [-4.131, 9.702, -16.469], [-6.132, 5.711, -16.472], [-3.776, 5.346, -15.172], [-0.493, 5.383, -15.177], [-2.355, 8.101, -15.135], [-6.547, 3.378, -15.084], [2.21, 7.359, -15.119], [-5.803, 8.023, -15.069], [-3.72, 2.007, -15.1], [-0.4, 2.052, -15.064], [-2.111, 3.724, -13.668], [-4.151, 9.672, -13.54], [-0.133, 7.75, -13.496], [-6.12, 5.739, -13.496], [-4.664, 3.821, -13.11], [-4.073, 7.228, -13.109], [1.374, 5.91, -13.028], [-1.715, 9.554, -12.888], [0.028, 0.159, -12.846], [0.199, 3.558, -12.822], [-2.272, 1.22, -12.866], [-1.807, 6.085, -12.833], [-3.776, 10.278, -11.212], [-5.697, 8.152, -11.264], [-4.744, 5.545, -11.201], [-2.624, 3.671, -11.272], [-1.315, 10.182, -10.174], [-1.288, 6.038, -10.034], [-1.22, 1.875, -9.832], [1.273, 6.189, -9.914], [-6.731, 6.004, -9.611], [-1.918, 8.127, -8.769], [-1.927, 4.013, -8.5], [-6.025, 3.922, -8.493], [1.997, 8.03, -8.46], [1.934, 4.118, -8.422], [-3.927, 8.022, -7.224], [-0.055, 8.114, -7.117], [-3.994, 4.071, -7.124], [4.013, 7.907, -7.058], [-0.016, 4.05, -6.985], [-0.008, 10.092, -5.679], [-3.999, 6.054, -5.704], [-4.002, 9.951, -5.664], [-0.005, 1.953, -5.682], [-0.006, 6.107, -5.661], [2.007, 6.02, -4.257], [-2.007, 2.007, -4.257], [-2.007, 6.02, -4.257], [-2.007, 10.033, -4.257], [-6.02, 6.02, -4.257], [2.007, 8.027, -2.838], [-2.007, 4.013, -2.838], [-2.007, 8.027, -2.838], [-6.02, 4.013, -2.838], [-6.02, 8.027, -2.838], [-4.013, 8.027, -1.419], [0.0, 0.0, -1.419], [0.0, 4.013, -1.419], [0.0, 8.027, -1.419], [-4.013, 4.013, -1.419], [-4.013, 10.033, 0.0], [0.0, 2.007, 0.0], [0.0, 6.02, 0.0], [0.0, 10.033, 0.0], [-4.013, 6.02, 0.0], [-2.007, 6.02, 1.419], [-2.007, 10.033, 1.419], [-6.02, 6.02, 1.419], [2.007, 6.02, 1.419], [-2.007, 2.007, 1.419], [-2.007, 8.027, 2.838], [-6.02, 4.013, 2.838], [-6.02, 8.027, 2.838], [2.007, 8.027, 2.838], [-2.007, 4.013, 2.838], [0.0, 4.013, 4.257], [0.0, 8.027, 4.257], [-4.013, 4.013, 4.257], [-4.013, 8.027, 4.257], [0.0, 0.0, 4.257], [0.056, 5.987, 5.734], [-0.06, 10.035, 5.664], [-3.894, 5.938, 5.767], [-4.076, 10.029, 5.793], [0.294, 2.097, 5.652], [-1.878, 5.071, 6.958], [-2.006, 2.542, 6.862], [-5.465, 4.895, 7.429], [-1.993, 10.36, 7.274], [1.918, 6.26, 7.326], [3.705, 8.453, 7.539], [-2.217, 7.82, 7.647], [1.786, 4.749, 9.32], [-2.014, 1.753, 9.371], [-1.692, 5.127, 9.425], [-0.443, 7.426, 9.468], [-4.285, 2.892, 9.557], [-6.585, 5.416, 9.582], [-4.001, 7.69, 9.457], [-3.587, 11.046, 9.632], [1.966, 7.278, 9.661], [-2.009, 9.322, 9.516], [-0.093, 3.234, 9.876], [-4.163, 5.252, 9.8], [0.318, 5.589, 11.509], [-0.506, 0.886, 11.576], [-2.414, 3.638, 11.604], [0.23, 8.921, 11.62], [-2.437, 6.995, 11.602], [-5.755, 6.889, 11.668], [-4.455, 9.603, 11.669], [-5.772, 3.523, 11.781], [1.945, 7.246, 12.999], [-0.083, 3.216, 12.984], [-2.058, 9.236, 13.128], [-4.064, 5.259, 13.044], [-3.676, 7.518, 14.405], [-1.679, 1.515, 14.366], [-4.447, 2.905, 14.443], [1.539, 4.906, 14.337], [-6.401, 5.605, 14.387], [-0.35, 7.615, 14.39], [-1.738, 4.83, 14.364], [-3.78, 10.83, 14.409], [-0.046, 3.204, 15.756], [-2.059, 9.221, 15.832], [-4.065, 5.222, 15.804], [1.954, 7.208, 15.772], [0.353, 5.515, 17.129], [-5.67, 3.502, 17.195], [-0.463, 0.897, 17.15], [-2.453, 6.917, 17.185], [-2.343, 3.617, 17.156], [-4.362, 9.612, 17.178], [-5.778, 6.798, 17.164], [0.256, 8.832, 17.163], [-4.064, 5.194, 18.565], [1.968, 7.199, 18.538], [-0.039, 3.19, 18.541], [-2.06, 9.21, 18.577], [-3.686, 7.494, 19.958], [-1.677, 1.501, 19.917], [-4.451, 2.9, 19.947], [1.557, 4.882, 19.905], [-6.377, 5.572, 19.93], [-0.359, 7.594, 19.921], [-1.752, 4.82, 19.925], [-3.769, 10.818, 19.948]]}}], "notes_on_the_results": {"known_limit": "In the comparison with measurements, six of the seven contacts on Ge whose electron barriers were calculated under 0.35 eV measure 0.49 to 0.60 eV. So a low calculated electron barrier on Ge, or a high one for holes, is probably not a real contact's. ", "notes": ["the relaxation of cells 1 and 2 stopped before it had settled, so those values aren't a fully relaxed interface's", "in all of its cells the two crystals have mixed, so the interface isn't abrupt: the barrier there is that of the mixed layer found, and not of the contact's own crystal and face, and the interface energy includes the heat of that reaction, as far as this thin cell and short search let it go", "the search could add or remove atoms at the chemical potentials given, as if from a reservoir, and the interface energy includes what that gained; had the two crystals been their only source, with pure elements left over, the same cells would give −0.36 J/m², or less if those elements reacted in turn"]}, "run_times": ["structure search with the learned potential PET-MAD, 4 runs (141 to 187 atoms): 656 to 1,045 s each on 16 vCPUs (AMD EPYC, Intel Xeon).", "r²SCAN relaxation in our DFT code, with no result: 17,074 s on 60 vCPUs (Intel Xeon).", "r²SCAN relaxation in our DFT code, 2 runs (141 to 151 atoms): 21,853 to 28,001 s each on 16 vCPUs (Intel Xeon).", "a step, with no result: 9,570 s on 60 vCPUs (AMD EPYC).", "r²SCAN relaxation in our DFT code (170 atoms): 4,665 s on 60 vCPUs (AMD EPYC).", "r²SCAN single point in our DFT code (170 atoms): 8,538 s on 60 vCPUs (AMD EPYC).", "r²SCAN single point in our DFT code (151 atoms): 1,308 s on 60 vCPUs (Intel Xeon)."]}